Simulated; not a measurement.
{"formula": "La5Sb4As", "space_group": "I4/mmm", "property": "Mössbauer parameters", "of": {"nucleus": "121Sb"}, "method": {"name": "r²SCAN+rVV10", "program": "dft", "known_error": "In our tests its isomer shifts missed 16 measured ones by 0.5 mm/s on average, and its quadrupole couplings missed 83 measured ones of various elements, three of them Sb's, by 10% in the median."}, "notes": ["The parameters are for atoms at rest. Velocities are for the γ ray of 37.13 keV. The coupling is eQVzz, for the ground level's tabulated quadrupole moment Q of −543 mb (Stone, IAEA, INDC(NDS)-0833, 2021). A site's number counts its element's sites in the structure's order.", "The isomer shift is against InSb, from the density at the nucleus by a straight line that is fitted to the measured shifts of 16 sites. In our tests that line put InSb itself at +0.47 mm/s, and not at zero. How well it ranks similar crystals hasn't been tested.", "Spin–orbit coupling is left out, which can move the gradients at and beside Sb. In our tests it moved some heavy elements' by next to nothing, and Bi's in Bi₂Se₃ by over half."], "caution": "The crystal's structure or ground state is in some doubt; see the notes after the results.", "structure": {"cell": {"a": 4.574, "c": 32.286}, "sites": [["La", "2a", 0, 0, 0], ["La", "4e", 0, 0, 0.1999], ["La", "4e", 0, 0, 0.404], ["Sb", "4e", 0, 0, 0.0992], ["Sb", "4e", 0, 0, 0.3014], ["As", "2b", 0, 0, 0.5]], "relaxed_in": "r²SCAN+rVV10", "starting_structure": "a calculated one from the Alexandria database"}, "values": {"sites": {"Sb1": {"isomer_shift_mm_per_s": 1.03, "quadrupole_coupling_mm_per_s": 0.43, "Vzz_1e21_V_per_m2": -0.99, "asymmetry": 0, "Vzz_axis": "along c (towards a neighbouring La)"}, "Sb2": {"isomer_shift_mm_per_s": 1.02, "quadrupole_coupling_mm_per_s": -0.8, "Vzz_1e21_V_per_m2": 1.82, "asymmetry": 0, "Vzz_axis": "along c (towards a neighbouring La)"}}, "mean_isomer_shift_mm_per_s": 1.03}, "ground_state": {"method": "r²SCAN+rVV10", "program": "dft", "energy_above_hull_meV_per_atom": 21, "magnetic_order": "none"}, "notes_on_the_results": {"notes": ["By Löwdin's projections, Sb1's valence shell holds 1.54 s and 3.91 p electrons, of which the p orbital along the axis of Vzz holds 1.31 electrons, and the two across it 1.30 each on average; Sb2's valence shell holds 1.55 s and 3.91 p electrons, of which the p orbital along the axis of Vzz holds 1.31 electrons, and the two across it 1.30 each on average. These counts move charge from anions to cations, so they compare only between sites with like neighbours, and to about 0.03 electron. In our tests an imbalance of under 0.2 electron followed the gradient poorly. In a few test crystals an s electron was worth about −19 mm/s of shift, and a p electron +1.", "The remaining notes are on the crystal's structure and ground state.", "The ground state's bands, in r²SCAN+rVV10, touch or overlap only slightly, and that functional can close a real gap."]}, "run_times": {"this_property": ["r²SCAN+rVV10 single point with electric field gradients, 2 runs (10 atoms): 15 s (675 k-points) and 25 s (1,323 k-points) on 16 vCPUs (AMD EPYC).", "r²SCAN+rVV10 single point (10 atoms, 256 k-points): 40 s on 4 vCPUs (AMD EPYC).", "Together these used 13 vCPU-minutes."]}}